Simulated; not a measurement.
{"formula": "RaFe2S3", "space_group": "Amm2", "property": "refractive index and optical absorption", "method": {"name": "r²SCAN by independent particles, moved to HSE06's gap, without excitons, local fields, phonons or spin–orbit coupling", "program": "dft", "known_error": "We have no test on magnets, and in our tests on 54 other crystals with direct gaps over 1.2 eV, it missed the refractive index measured below the gap by 3% on average."}, "notes": ["In a magnet one shift for all transitions is crude, and those within an ion's own shell, which colour many such crystals, are missing.", "HSE06 can open a false gap in a magnetic chalcogenide, pnictide or intermetallic compound of V, Cr, Fe, Co or Ni that is really a metal, or make a real gap far too wide: in one of our tests three times the measured one.", "The onsets share the error of HSE06's gap. In our tests on 44 magnetic insulators of 3d metals, HSE06 missed the measured gap, mostly an edge of absorption, by 0.7 eV on average, and was usually too wide.", "The remaining notes are on the crystal's structure and ground state.", "Nearly all the compounds of Ra from which the hull is built are copies of like elements' compounds, so a missing competing phase is likelier than usual.", "r²SCAN can choose the wrong magnetic order, or give one to a crystal that really has none."], "caution": "Some of these results are doubtful; see the notes after them.", "structure": {"cell": {"a": 5.309, "b": 8.936, "c": 11.779}, "sites": [["Ra", "2a", 0, 0, 0], ["Ra", "2b", 0.5, 0, 0.3772], ["Fe", "8f", 0.2393, 0.1449, 0.6871], ["S", "2a", 0, 0, 0.5567], ["S", "2b", 0.5, 0, 0.7998], ["S", "4d", 0, 0.2142, 0.3058], ["S", "4e", 0.5, 0.2145, 0.0758]], "relaxed_in": "r²SCAN", "starting_structure": "a guess, made by putting other elements into another crystal's structure, with its cell estimated from like compounds, by learned potentials and a fit to DFT's volumes"}, "values": {"refractive_index_at_long_wavelengths": 2.59, "electronic_permittivity": 6.73, "refractive_index_at_589_nm": 3.41, "refractive_index_at_589_nm_by_polarisation": {"along a": 3.89, "along b": 3.56, "along c": 2.65}, "birefringence_at_long_wavelengths": 0.416, "birefringence_at_589_nm": 1.239, "abbe_number": null, "onset_of_direct_absorption_at_1_per_μm_eV": 2.16, "onset_above_band_gap_eV": 0.0, "onset_of_direct_absorption_at_10_per_μm_eV": 2.17, "direct_absorption_at_589_nm_per_μm": 0, "efficiency_of_an_ideal_solar_cell_0.5_μm_thick_by_direct_absorption_percent": 19.4}, "ground_state": {"method": "r²SCAN", "program": "dft", "energy_above_hull_meV_per_atom": 0, "magnetic_order": "antiferromagnetic"}, "notes_on_the_results": {"notes": ["Every transition is moved up by 1.00 eV, which makes the least direct gap 2.16 eV, as in HSE06. That is also its band gap.", "The transition across r²SCAN's least direct gap is weak: its Kane energy 2|p|²/m is 0.09 eV, as a mean over polarisations (0.27 along a, 0.00 along b and 0.00 along c). No transition at that point up to 3.0 eV higher has a mean Kane energy of 1 eV. But absorption is strong just above that gap, so the transition across the least direct gap doesn't describe the edge.", "The polarisations' onsets lie close together: their spread, from where one reaches 1 per μm to where all do, is 0.04 eV.", "Up to 9 eV, the mean ε₂, smoothed by 0.1 eV, has peaks of 4.8 at 2.3 eV, 5.1 at 2.7 eV, 7.0 at 3.2 eV and 3.9 at 4.4 eV.", "The mean index rises by 0.0376 from 656 to 486 nm, for an Abbe number of 64.7, which doesn't count, since the crystal absorbs at or near those wavelengths.", "Sunlight (AM1.5G) offers 11.4 mA/cm² above the band gap of 2.16 eV, of which a film 500 nm thick on a mirror, with no reflection at its front, absorbs 11.3. With only the radiative loss of a perfect absorber with that gap, a film's efficiency would be 19.4%.", "The order of its spins splits polarisations that the given structure makes alike, so the spread of the onsets is unsure, and the birefringence may owe something to that order.", "The remaining notes are on the crystal's structure and ground state.", "The crystal's relaxation began in space group Cmcm with 12 atoms in the primitive cell, and didn't keep that symmetry.", "Without a U, the gap in r²SCAN of a compound with moments on an open d shell can be several times too narrow."]}, "run_times": {"this_property": ["HSE06 single point with band energies (24 atoms, 9 k-points, bands at 3 k-points, spin-polarised): 1.7 min on 32 vCPUs (Intel Xeon).", "r²SCAN single point with independent-particle optics, 2 runs (24 atoms, 75 k-points, spin-polarised): 5.5 min (1 k-point for the optics, 95 empty bands) and 64 min (164 empty bands, k·p interpolation between the k-points) on 16 vCPUs (Intel Xeon).", "Together these used 19 vCPU-hours."]}}